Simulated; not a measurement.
{"formula": "Sc8Ge3SiTe4", "space_group": "R-3m", "property": "band gap", "method": {"name": "HSE06, without phonons or spin–orbit coupling, but for the values that name the coupling", "program": "dft", "known_error": "In our tests HSE06 closed several narrow gaps, of up to 0.3 eV, and an optical one of 0.75 eV. A zero can also be false where the real crystal has a lower symmetry."}, "notes": ["The calculation keeps the crystal's symmetry, so it could miss a gap that needs orbitals or charges to order, or atoms to pair."], "values": {"band_gap_eV": 0.0, "band_gap_with_spin_orbit_eV": 0.0}, "structure": {"cell": {"a": 8.013, "c": 20.133}, "sites": [["Sc", "6c", 0, 0, 0.239], ["Sc", "18h", 0.1663, 0.8337, 0.5722], ["Ge", "9d", 0.5, 0, 0.5], ["Si", "3b", 0, 0, 0.5], ["Te", "3a", 0, 0, 0], ["Te", "9e", 0.5, 0, 0]], "relaxed_in": "r²SCAN", "starting_structure": "a calculated one from the Alexandria database"}, "ground_state": {"method": "r²SCAN", "program": "dft", "energy_above_hull_meV_per_atom": 29, "band_gap_eV": 0.0, "band_gap_with_spin_orbit_eV": 0.0, "magnetic_order": "none"}, "notes_on_the_results": {"notes": ["The valence and conduction bands overlap, by at least 0.19 eV.", "When HSE06 is made self-consistent with spin–orbit coupling, any gap is still under 0.05 eV."]}, "run_times": {"this_property": ["HSE06 single point with band energies (16 atoms, 50 k-points, bands at 10 k-points): 59 s on 16 vCPUs (AMD EPYC).", "HSE06+SOC single point with band energies (16 atoms, 50 k-points, bands at 4 k-points): 5.9 min on 32 vCPUs (Intel Xeon).", "Together these used 3.4 vCPU-hours."]}}